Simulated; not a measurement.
{"formula": "K2CuNbS4", "space_group": "Fddd", "property": "relaxed structure and ground state", "method": {"name": "BLYP", "program": "dft", "in_general": "The crystal is relaxed with density functional theory in a plane-wave PAW code, using BLYP, a GGA functional, with spin. DFT starts from a learned potential's guess (PET-MAD or PET-OMat) where that lies near the starting structure, and from the starting structure too where the guess goes far. A few collinear magnetic orders are tried wherever a moment survives, and the relaxation keeps the starting symmetry unless such an order lowers it. All this is at 0 K, for perfectly ordered crystals, without zero-point energy, spin–orbit coupling, a Hubbard U or long-range dispersion forces."}, "values": {"volume_Å3_per_atom": 29.58, "density_g_per_cm3": 2.55, "formation_energy_eV_per_atom": -1.188, "band_gap_eV": 1.95, "least_direct_gap_eV": 2.1, "magnetic_order": "none"}, "structure": {"origin_choice": 2, "cell": {"a": 5.68, "b": 13.809, "c": 24.141}, "sites": [["K", "16g", 0.125, 0.125, 0.4479], ["Cu", "8a", 0.125, 0.125, 0.125], ["Nb", "8b", 0.125, 0.125, 0.625], ["S", "32h", 0.1139, 0.2775, 0.9293]], "relaxed_in": "BLYP", "starting_structure": "a measured one from the Crystallography Open Database", "before_relaxation": {"space_group": "Fddd", "origin_choice": 2, "cell": {"a": 5.585, "b": 13.132, "c": 23.126}, "sites": [["K", "16g", 0.125, 0.125, 0.4465], ["Cu", "8a", 0.125, 0.125, 0.125], ["Nb", "8b", 0.125, 0.125, 0.625], ["S", "32h", 0.1139, 0.274, 0.931]]}}, "measured": ["Measured at an unlisted temperature: a = 5.585 Å, b = 13.132 Å and c = 23.126 Å (Zeitschrift für Kristallographie 211, 931, 1996; COD 8103944). The relaxed volume is 11.6% larger. In the measured cell, the relaxed fractional coordinates put every atom within 0.06 Å of its measured place."], "notes_on_the_results": {"notes": ["Relaxed K₂CuNbS₄: space group Fddd, 16 atoms in the primitive cell, 29.58 Å³ per atom, 2.55 g/cm³", "Neighbours: K has 8 S at 3.51 to 3.73 Å. Cu has 4 S at 2.39 Å and 2 Nb at 2.84 Å [CuS₄ tetrahedron, angles 103 to 114°]. Nb has 4 S at 2.32 Å and 2 Cu at 2.84 Å [NbS₄ tetrahedron]. S has 1 Nb at 2.32 Å, 1 Cu at 2.39 Å (Nb–S–Cu 74°) and 4 K at 3.51 to 3.73 Å.", "Formation energy: −1.188 eV per atom, from bcc K (space group Im-3m), fcc Cu (space group Fm-3m), bcc Nb (space group Im-3m) and orthorhombic S₈ (space group Fddd).", "Magnetism: no moments survive from a start with parallel spins.", "Band gap (BLYP): 1.95 eV, indirect, from a point near k = (0.48, 0, 0) to Γ. The least direct gap is 2.10 eV, at a point near k = (0.46, 0, 0). Here k is in the reciprocal axes of the conventional cell."]}, "run_times": {"this_calculation": ["BLYP single point, 2 runs (16 atoms): 26 s (80 k-points) and 31 s (20 k-points, spin-polarised) on 4 vCPUs (Intel Xeon).", "BLYP relaxation (16 atoms, 20 k-points, 7 steps): 37 s on 4 vCPUs (Intel Xeon).", "BLYP single point with band energies (16 atoms, 20 k-points, bands at 64 k-points): 6 s on 16 vCPUs (AMD EPYC).", "BLYP single point with band energies (16 atoms, 20 k-points, bands at 14 k-points): 15 s on 4 vCPUs (Intel Xeon).", "Together these used 8.9 vCPU-minutes."]}}